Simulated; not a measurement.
{"formula": "Ca2LaIn3", "space_group": "Cmmm", "property": "Bader charges", "method": {"name": "r²SCAN, with Bader's analysis of the density", "program": "our DFT code", "known_error": "In our tests on over 100 crystals, our DFT code's and VASP's mean charges of an element differed by 0.01 e in the median, and by about 0.3 e at most, in perchlorates, where our DFT code's match a calculation with all the electrons."}, "notes": ["Sites are numbered by element in the order of the structure's list, and are given only where an element's atoms differ by 0.05 e or more.", "A Bader charge is not an oxidation state: in a salt it's usually smaller, and in an alloy it also counts how the atoms share the space.", "Our own script averages the atoms' charges, and gives any maximum of the density on a bond between two like atoms of a non-metal or metalloid to those atoms.", "Electrons between the atoms, as in an electride, count as an atom's unless the density has a maximum there."], "structure": {"cell": {"a": 5.474, "b": 16.49, "c": 7.78}, "sites": [["Ca", "2a", 0, 0, 0], ["Ca", "2d", 0, 0, 0.5], ["Ca", "4i", 0, 0.3316, 0], ["La", "4j", 0, 0.3398, 0.5], ["In", "4l", 0, 0.5, 0.2319], ["In", "8n", 0, 0.1665, 0.2401]], "relaxed_in": "r²SCAN", "starting_structure": "a calculated one from the Alexandria database"}, "values": {"mean_charges_e": {"Ca": 1.31, "La": 1.2, "In": -1.28}, "charges_of_unlike_sites_e": {"In1": -1.31, "In2": -1.26}, "mean_basin_volumes_Å3": {"Ca": 15.5, "La": 26.7, "In": 39.3}}, "ground_state": {"method": "r²SCAN", "program": "our DFT code", "energy_above_hull_meV_per_atom": 6, "magnetic_order": "none"}, "run_times": {"this_property": ["Our DFT code, r²SCAN single point with Bader charges (12 atoms, 270 k-points): 14 s on 16 vCPUs (AMD EPYC)."]}}